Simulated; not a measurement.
{"material": "Fm-3m Al(100) on P4₂/mnm CrO₂(100)", "family": "joints between two conductors", "design": {"substrate": "CrO2", "film": "Al", "fit": 1}, "method": "One abrupt interface between two stoichiometric slabs in vacuum, at 0 K, with the film strained to the substrate. Indices are on the axes of each space group's standard setting. Each crystal was relaxed beforehand in r²SCAN+rVV10 in VASP. The learned potential PET-MAD ranked its faces and endings, and with D3 chose the arrangement, and but for magnetic metals and some other magnets set the film's thinning and inner displacements and each slab's far face, which DFT holds as they are. r²SCAN+rVV10 in our DFT code (PAW, 480 eV, dipole correction) relaxed up to 6 Å on each side of the interface, and the same atoms of each slab alone, for up to three pairs of endings. The values are those of the pair with the highest work of separation less the cost of its two cuts, which is the potential's less what the bare slabs gain in DFT.", "check_against_measurements": {"summary": "The works were compared with published values for 30 pairs. The 6 pairs of solid elements, whose values rest on estimated surface energies, were 0.27 J/m² off (root mean square), but the 24 of a metal on a carbide, nitride or boride, mostly measured as liquid drops and then raised by 28% (the median by which the solid metals' calculated surface energies exceed their liquids' measured surface tensions), were 1.3 J/m² too high on average, and their differences hardly beat predicting none (1.15 against 1.26 J/m²). The work functions of 41 faces, nearly all of elements, were 0.31 eV off, and 0.11 eV too low on average. Works between other compounds, and the distance, are unchecked. About a fifth of the library was added after this comparison: most of its magnets, ordered alloys and semimetals, every crystal of over 24 atoms, and those with Pr, Nd or a noble gas.", "properties": {"work of separation": {"bar": "missed, with an error in a change of 1.18 J/m², against a bar of 0.45 and 1.44 for predicting no change", "least_change_taken_as_resolved": "1.45 J/m²"}, "contact potential": {"bar": "missed, with an error in a change of 0.41 eV, against a bar of 0.30 and 0.82 for predicting no change", "least_change_taken_as_resolved": "0.45 eV"}}}, "warnings": ["r²SCAN often makes a magnetic metal's moments too large, as it may CrO₂'s.", "Nothing tests how far the two crystals would react in time, or whether this interface could be grown. Other faces, endings or oxygen contents can give very different values."], "caution": "Some of these results are doubtful; see the notes after them.", "substrate": {"formula": "CrO2", "space_group": "P4_2/mnm", "lattice_lengths_A": [4.406, 4.406, 2.914], "face": "(100)", "cells_in_the_ending": 1, "outer_planes_before_relaxing": "O, Cr at 0.9 Å, O at 1.7 Å, O at 2.2 Å", "on_the_relaxed_bare_face": "each element's outermost atom lies at a depth of 0.0 Å for O and 0.9 Å for Cr", "bare_work_function_eV": 6.46}, "film": {"formula": "Al", "space_group": "Fm-3m", "lattice_lengths_A": [3.978, 3.978, 3.978], "face": "(100)", "cells_in_the_ending": 1, "outer_planes_before_relaxing": "Al, Al at 2.0 Å", "note": "The lattice lengths are the unstrained crystal's, and the bare levels the strained film's.", "bare_work_function_eV": 4.32}, "fit": "10 cells of Al(100) on 6 of CrO₂(100), with [021] along [001], in 77.0 Å² and 168 atoms; the film is strained by −0.9% and −1.7% in the plane and +1.6% along its normal", "values": {"work_of_separation_J_per_m2": 4.11, "shortest_distance_across_A": 1.77, "contact_potential_eV": -2.14}, "standard_errors": {}, "definitions": {"work_of_separation_J_per_m2": "The energy to part the interface into two relaxed slabs, with the film still strained.", "shortest_distance_across_A": "The shortest distance between an atom of the substrate and one of the film.", "contact_potential_eV": "The film's work function less the substrate's, on the bare faces that join."}, "search": ["the learned potential PET-MAD, with D3's dispersion, relaxed 32 placings, and has a work of separation of 1.83 J/m² for this one", "CrO₂ ends, before relaxing and in one cell of its face, in O, Cr at 0.9 Å, O at 1.7 Å, O at 2.2 Å", "the potential has no spin, and was given V in place of Cr", "in the search, magnetic CrO₂ kept its bulk's structure throughout"], "other_endings": [], "bonding": "shortest distance across 1.77 Å (Al–O, the film's atom first); contacts within 1.17 times their covalent radii and 0.7 Å of both atoms' shortest: Al–O 24.7 per nm² at 1.77–2.05 Å, Al–Cr 2.6 per nm² at 2.43–2.63 Å", "magnetism": ["bulk CrO₂ is ferromagnetic, with 2.3 µB on Cr and 2.0 µB for each formula unit, which came lowest from 7 collinear starts in VASP's r²SCAN before it was relaxed, by 91 meV for each magnetic atom; longer and non-collinear orders weren't tried, and the real crystal's may differ", "in our DFT code's spheres, which differ from VASP's, its magnetic atoms nearest the interface have 2.2 to 2.3 µB on Cr, against 1.6 µB on Cr at the bare face; inside the slab they have 1.9 µB on Cr", "with spins started as in the bulk, the joined cell has 81.2 µB, and its parts 72.0"], "moments_of_the_structures_atoms_bohr_magnetons": [-0.29, 1.94, -0.09, -0.1, 1.85, -0.12, -0.11, 1.87, -0.1, -0.09, 1.85, -0.08, -0.07, 2.01, 0.01, 0.02, 2.26, 0.02, -0.29, 1.94, -0.09, -0.1, 1.85, -0.12, -0.11, 1.87, -0.1, -0.1, 1.88, -0.08, -0.09, 1.93, -0.0, -0.0, 2.22, 0.02, -0.29, 1.94, -0.09, -0.1, 1.85, -0.12, -0.11, 1.86, -0.11, -0.09, 1.88, -0.08, -0.1, 1.99, 0.02, 0.02, 2.19, 0.02, -0.29, 1.94, -0.09, -0.1, 1.85, -0.12, -0.11, 1.87, -0.1, -0.1, 1.87, -0.08, -0.06, 1.93, -0.02, 0.02, 2.2, 0.02, -0.29, 1.94, -0.09, -0.1, 1.85, -0.12, -0.11, 1.86, -0.11, -0.09, 1.86, -0.09, -0.08, 1.98, 0.02, -0.02, 2.28, 0.04, -0.29, 1.94, -0.09, -0.1, 1.85, -0.12, -0.11, 1.87, -0.1, -0.1, 1.91, -0.09, -0.08, 1.98, -0.0, 0.01, 2.28, 0.01, -0.0, 0.0, -0.0, 0.0, -0.0, 0.0, -0.0, 0.0, 0.0, 0.0, 0.0, -0.0, -0.0, -0.0, -0.0, -0.0, -0.0, -0.0, 0.0, -0.0, -0.0, 0.0, 0.0, 0.0, 0.0, 0.0, -0.0, -0.0, 0.0, -0.0, 0.0, 0.0, 0.0, 0.0, 0.0, -0.0, 0.0, 0.0, 0.0, 0.0, 0.0, 0.0, 0.0, 0.0, -0.0, 0.0, -0.0, -0.0, -0.0, 0.0, 0.0, -0.0, -0.0, -0.0, -0.0, 0.0, 0.0, 0.0, -0.0, -0.0], "structure": {"cell_A": [[8.742, 0.0, 0.0], [0.0, 8.813, 0.0], [0.0, 0.0, 38.4]], "symbols": "O Cr O O Cr O O Cr O O Cr O O Cr O O Cr O O Cr O O Cr O O Cr O O Cr O O Cr O O Cr O O Cr O O Cr O O Cr O O Cr O O Cr O O Cr O O Cr O O Cr O O Cr O O Cr O O Cr O O Cr O O Cr O O Cr O O Cr O O Cr O O Cr O O Cr O O Cr O O Cr O O Cr O O Cr O O Cr O O Cr O Al Al Al Al Al Al Al Al Al Al Al Al Al Al Al Al Al Al Al Al Al Al Al Al Al Al Al Al Al Al Al Al Al Al Al Al Al Al Al Al Al Al Al Al Al Al Al Al Al Al Al Al Al Al Al Al Al Al Al Al", "substrate_atoms": 108, "positions_from_the_learned_potential_A": [[0.0, 1.33, 6.97], [1.46, 2.2, 7.84], [0.0, 3.07, 8.71], [1.46, 0.87, 9.17], [0.0, 0.0, 10.04], [1.46, 3.54, 10.91], [0.0, 1.33, 11.37], [1.46, 2.2, 12.24], [0.0, 3.07, 13.11], [1.46, 0.87, 13.58], [0.0, 0.0, 14.45], [1.46, 3.54, 15.32], [0.0, 1.33, 15.78], [1.46, 2.2, 16.65], [0.0, 3.07, 17.52], [1.46, 0.87, 17.98], [0.0, 0.0, 18.85], [1.46, 3.54, 19.72], [0.0, 5.74, 6.97], [1.46, 6.61, 7.84], [0.0, 7.48, 8.71], [1.46, 5.28, 9.17], [0.0, 4.41, 10.04], [1.46, 7.94, 10.91], [0.0, 5.74, 11.37], [1.46, 6.61, 12.24], [0.0, 7.48, 13.11], [1.46, 5.28, 13.58], [0.0, 4.41, 14.45], [1.46, 7.94, 15.32], [0.0, 5.74, 15.78], [1.46, 6.61, 16.65], [0.0, 7.48, 17.52], [1.46, 5.28, 17.98], [0.0, 4.41, 18.85], [1.46, 7.94, 19.72], [2.91, 1.33, 6.97], [4.37, 2.2, 7.84], [2.91, 3.07, 8.71], [4.37, 0.87, 9.17], [2.91, 0.0, 10.04], [4.37, 3.54, 10.91], [2.91, 1.33, 11.37], [4.37, 2.2, 12.24], [2.91, 3.07, 13.11], [4.37, 0.87, 13.58], [2.91, 0.0, 14.45], [4.37, 3.54, 15.32], [2.91, 1.33, 15.78], [4.37, 2.2, 16.65], [2.91, 3.07, 17.52], [4.37, 0.87, 17.98], [2.91, 0.0, 18.85], [4.37, 3.54, 19.72], [2.91, 5.74, 6.97], [4.37, 6.61, 7.84], [2.91, 7.48, 8.71], [4.37, 5.28, 9.17], [2.91, 4.41, 10.04], [4.37, 7.94, 10.91], [2.91, 5.74, 11.37], [4.37, 6.61, 12.24], [2.91, 7.48, 13.11], [4.37, 5.28, 13.58], [2.91, 4.41, 14.45], [4.37, 7.94, 15.32], [2.91, 5.74, 15.78], [4.37, 6.61, 16.65], [2.91, 7.48, 17.52], [4.37, 5.28, 17.98], [2.91, 4.41, 18.85], [4.37, 7.94, 19.72], [5.83, 1.33, 6.97], [7.29, 2.2, 7.84], [5.83, 3.07, 8.71], [7.29, 0.87, 9.17], [5.83, 0.0, 10.04], [7.29, 3.54, 10.91], [5.83, 1.33, 11.37], [7.29, 2.2, 12.24], [5.83, 3.07, 13.11], [7.29, 0.87, 13.58], [5.83, 0.0, 14.45], [7.29, 3.54, 15.32], [5.83, 1.33, 15.78], [7.29, 2.2, 16.65], [5.83, 3.07, 17.52], [7.29, 0.87, 17.98], [5.83, 0.0, 18.85], [7.29, 3.54, 19.72], [5.83, 5.74, 6.97], [7.29, 6.61, 7.84], [5.83, 7.48, 8.71], [7.29, 5.28, 9.17], [5.83, 4.41, 10.04], [7.29, 7.94, 10.91], [5.83, 5.74, 11.37], [7.29, 6.61, 12.24], [5.83, 7.48, 13.11], [7.29, 5.28, 13.58], [5.83, 4.41, 14.45], [7.29, 7.94, 15.32], [5.83, 5.74, 15.78], [7.29, 6.61, 16.65], [5.83, 7.48, 17.52], [7.29, 5.28, 17.98], [5.83, 4.41, 18.85], [7.29, 7.94, 19.72], [6.95, 2.4, 31.43], [7.82, 4.17, 29.38], [6.95, 2.4, 27.35], [7.84, 4.18, 25.31], [6.92, 2.45, 23.42], [7.67, 4.15, 21.38], [7.83, 8.57, 31.43], [8.7, 1.52, 29.38], [7.83, 8.57, 27.35], [8.7, 1.51, 25.32], [7.83, 8.51, 23.34], [8.57, 1.41, 21.5], [8.7, 5.93, 31.43], [0.83, 7.69, 29.38], [8.7, 5.93, 27.35], [0.86, 7.69, 25.28], [8.69, 5.93, 23.26], [0.99, 7.61, 21.41], [4.33, 1.52, 31.43], [5.2, 3.28, 29.38], [4.33, 1.52, 27.35], [5.2, 3.32, 25.36], [4.3, 1.56, 23.46], [4.88, 3.19, 21.41], [5.2, 7.69, 31.43], [6.08, 0.64, 29.38], [5.21, 7.69, 27.35], [6.08, 0.61, 25.33], [5.28, 7.66, 23.19], [6.11, 0.84, 21.48], [6.08, 5.05, 31.43], [6.95, 6.81, 29.38], [6.08, 5.05, 27.35], [6.95, 6.79, 25.31], [5.99, 5.05, 23.24], [6.99, 6.73, 21.06], [1.71, 0.64, 31.43], [2.58, 2.4, 29.38], [1.71, 0.64, 27.35], [2.54, 2.43, 25.33], [1.74, 0.67, 23.3], [2.01, 1.95, 20.42], [2.58, 6.81, 31.43], [3.45, 8.57, 29.38], [2.58, 6.81, 27.35], [3.47, 8.55, 25.32], [2.71, 6.82, 23.22], [3.66, 0.06, 21.34], [3.45, 4.16, 31.43], [4.33, 5.93, 29.38], [3.46, 4.17, 27.35], [4.33, 5.92, 25.3], [3.36, 4.18, 23.3], [4.27, 6.24, 20.6], [0.83, 3.28, 31.43], [1.7, 5.05, 29.38], [0.83, 3.28, 27.35], [1.7, 5.07, 25.32], [0.82, 3.28, 23.24], [1.72, 4.95, 21.21]], "relaxed_positions_A": [[0.0, 1.33, 6.97], [1.46, 2.2, 7.84], [0.0, 3.07, 8.71], [1.46, 0.87, 9.17], [0.0, 0.0, 10.04], [1.46, 3.54, 10.91], [0.0, 1.33, 11.37], [1.46, 2.2, 12.24], [0.0, 3.07, 13.11], [1.46, 0.87, 13.58], [-0.0, -0.01, 14.41], [1.45, 3.53, 15.3], [-0.01, 1.27, 15.83], [1.43, 2.21, 16.56], [0.01, 3.08, 17.55], [1.59, 1.0, 18.31], [-0.03, 0.04, 18.81], [1.61, 3.24, 20.03], [0.0, 5.74, 6.97], [1.46, 6.61, 7.84], [0.0, 7.48, 8.71], [1.46, 5.28, 9.17], [0.0, 4.41, 10.04], [1.46, 7.94, 10.91], [0.0, 5.74, 11.37], [1.46, 6.61, 12.24], [0.0, 7.48, 13.11], [1.46, 5.28, 13.58], [-0.01, 4.39, 14.43], [1.46, 7.92, 15.27], [-0.02, 5.72, 15.82], [1.43, 6.64, 16.56], [-0.0, 7.53, 17.54], [1.35, 5.48, 18.23], [0.05, 4.34, 18.85], [1.39, 7.77, 20.02], [2.91, 1.33, 6.97], [4.37, 2.2, 7.84], [2.91, 3.07, 8.71], [4.37, 0.87, 9.17], [2.91, 0.0, 10.04], [4.37, 3.54, 10.91], [2.91, 1.33, 11.37], [4.37, 2.2, 12.24], [2.91, 3.07, 13.11], [4.37, 0.87, 13.58], [2.91, -0.01, 14.41], [4.37, 3.52, 15.3], [2.9, 1.31, 15.81], [4.38, 2.2, 16.55], [2.92, 3.16, 17.64], [4.22, 0.98, 18.27], [2.89, -0.32, 18.91], [4.24, 3.21, 19.98], [2.91, 5.74, 6.97], [4.37, 6.61, 7.84], [2.91, 7.48, 8.71], [4.37, 5.28, 9.17], [2.91, 4.41, 10.04], [4.37, 7.94, 10.91], [2.91, 5.74, 11.37], [4.37, 6.61, 12.24], [2.91, 7.48, 13.11], [4.37, 5.28, 13.58], [2.91, 4.41, 14.42], [4.37, 7.91, 15.27], [2.92, 5.67, 15.85], [4.39, 6.66, 16.58], [2.9, 7.42, 17.47], [4.46, 5.56, 18.49], [2.86, 4.69, 18.79], [4.4, 7.84, 20.08], [5.83, 1.33, 6.97], [7.29, 2.2, 7.84], [5.83, 3.07, 8.71], [7.29, 0.87, 9.17], [5.83, 0.0, 10.04], [7.29, 3.54, 10.91], [5.83, 1.33, 11.37], [7.29, 2.2, 12.24], [5.83, 3.07, 13.11], [7.29, 0.87, 13.58], [5.83, -0.01, 14.41], [7.28, 3.51, 15.3], [5.83, 1.28, 15.83], [7.28, 2.21, 16.63], [5.79, 3.07, 17.53], [7.27, 1.01, 18.19], [5.82, 0.05, 18.85], [7.3, 3.26, 20.11], [5.83, 5.74, 6.97], [7.29, 6.61, 7.84], [5.83, 7.48, 8.71], [7.29, 5.28, 9.17], [5.83, 4.41, 10.04], [7.29, 7.94, 10.91], [5.83, 5.74, 11.37], [7.29, 6.61, 12.24], [5.83, 7.48, 13.11], [7.29, 5.28, 13.58], [5.83, 4.4, 14.43], [7.28, 7.94, 15.28], [5.83, 5.7, 15.87], [7.28, 6.68, 16.61], [5.83, 7.54, 17.55], [7.29, 5.4, 18.37], [5.84, 4.29, 18.9], [7.26, 7.86, 19.92], [8.01, 1.3, 31.45], [8.89, 3.07, 29.4], [8.02, 1.3, 27.36], [8.91, 3.11, 25.37], [8.01, 1.38, 23.5], [8.77, 2.55, 21.08], [8.89, 7.47, 31.45], [9.76, 0.42, 29.4], [8.89, 7.47, 27.36], [9.78, 0.42, 25.36], [8.89, 7.46, 23.28], [10.13, 0.28, 21.31], [9.76, 4.83, 31.45], [1.89, 6.59, 29.4], [9.77, 4.83, 27.36], [1.89, 6.57, 25.32], [9.75, 4.8, 23.26], [1.17, 6.15, 20.92], [5.39, 0.42, 31.45], [6.26, 2.19, 29.4], [5.39, 0.42, 27.36], [6.28, 2.22, 25.39], [5.43, 0.41, 23.5], [5.85, 2.42, 20.95], [6.27, 6.59, 31.45], [7.14, -0.46, 29.4], [6.27, 6.59, 27.36], [7.16, -0.5, 25.37], [6.27, 6.57, 23.15], [7.22, 0.01, 21.46], [7.14, 3.95, 31.45], [8.01, 5.71, 29.4], [7.14, 3.95, 27.36], [8.0, 5.71, 25.3], [7.13, 3.95, 23.28], [7.35, 6.08, 20.2], [2.77, -0.46, 31.45], [3.64, 1.3, 29.4], [2.77, -0.46, 27.36], [3.65, 1.32, 25.36], [2.8, -0.49, 23.44], [2.94, 2.1, 19.11], [3.64, 5.71, 31.45], [4.52, 7.47, 29.4], [3.65, 5.71, 27.36], [4.54, 7.44, 25.36], [3.68, 5.76, 23.18], [4.11, 0.39, 21.25], [4.52, 3.07, 31.45], [5.39, 4.83, 29.4], [4.52, 3.07, 27.36], [5.39, 4.85, 25.29], [4.53, 3.02, 23.32], [4.58, 6.1, 20.35], [1.89, 2.18, 31.45], [2.77, 3.95, 29.4], [1.9, 2.19, 27.36], [2.78, 3.97, 25.32], [1.89, 2.17, 23.33], [2.87, 3.96, 21.32]], "largest_force_eV_per_A": 0.738}, "notes_on_the_results": {"warnings": ["The joined cell has rearranged, moving an atom of Al in Al by 2.4 Å, and another search could end elsewhere.", "The crystals have begun to react or mix, and the values include that. These atoms have lost at least half of their shortest bonds to their own crystal, and are bonded to the other: 1 Al of Al (from Al to O).", "Relaxation hadn't settled in the joined cell (0.74 eV/Å)."]}, "run_times": ["structure search with the learned potential PET-MAD and D3 (168 atoms): 178 s on 16 vCPUs (AMD EPYC).", "r²SCAN+rVV10 relaxation of a slab in our DFT code, 5 runs (60 to 168 atoms): 38 to 1,505 s each on 16 vCPUs (AMD EPYC, Intel Xeon).", "r²SCAN+rVV10 single point of a slab in our DFT code (168 atoms): 305 s on 60 vCPUs (AMD EPYC).", "r²SCAN+rVV10 single point of a slab in our DFT code, 2 runs (60 to 108 atoms): 16 to 90 s each on 16 vCPUs (AMD EPYC)."]}